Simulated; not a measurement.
{"material": "amorphous Tm₀.₉Ga₀.₁O₁.₅ on GaN", "family": "amorphous insulators on GaN and silicon carbide", "design": {"channel": "GaN", "host": "Tm", "guest": "Ga", "share": 0.1, "nitrogen": 0}, "what": "one periodic stack of amorphous Tm₀.₉Ga₀.₁O₁.₅ and GaN(0001), with two interfaces", "formula": "Ga124Tm38H18N120O72", "method": "Quenched from the melt with the learned potential PET-MAD, and partly relaxed in r²SCAN (our DFT code) with the channel's inner planes held. The barriers use this stack's line-up, HSE06 edges for the channel, and dielectric-dependent PBE0 edges for the vibrating glass. The channel is two mirrored halves, whose backs are capped with hydrogen and face each other across a gap.", "check_against_measurements": {"summary": "Barriers for holes were compared with 18 photoemission values from three groups, mostly of simple oxides on GaN. A change of insulator within one group's values was 0.63 eV off, against 1.03 eV for predicting no change, but among the metal oxides alone it was hardly better than predicting no change. Barriers for electrons failed the same check (1.6 eV off, no better than no change), and oxynitrides, the interface's own dipole and the other properties are unchecked.", "properties": {"barrier for holes": {"bar": "missed, with an error in a change of 0.63 eV, where 0.5 was allowed and predicting no change gives 1.03", "least_change_taken_as_resolved": "0.65 eV"}}, "failed": {"barrier for electrons": "an error in a change of 1.63 eV, against a bar of 0.50 and 1.60 for predicting no change"}}, "known_limit": "Against 12 measured cases on GaN and SiC, ten of this method's conduction edges were within about 0.8 eV, as often high as low. MgO's was about 3 eV too low, and that of an oxide of Al and Ti 1.5 eV too high. So a change in the barrier for electrons between insulators was no better than predicting none. Where our DFT code holds a lanthanide's 4f shell in the core, it uses pslibrary's PAW files with an added f projector. That projector was set by agreement with VASP, so a repeat in VASP isn't wholly independent.", "caveats": ["The learned potential treated Tm as Lu. DFT has Tm with its 4f shell in the core, so the edges leave out any 4f levels.", "By our own rule, a cell is partly crystallised if its cations' strongest Bragg peak is over half a perfect crystal's. Glassy ones have 0.15 to 0.4 of it, and some lie between.", "The hybrid's gaps of these glasses can miss those of real films by about 2 eV either way. Silica's is 9.9 eV against a measured 8.9 (Afanas'ev and Stesmans, 2000), and MgO's barriers on GaN are 2.3 eV for holes and 0.1 for electrons, against a measured 1.2 and 2.8 (Supardan and colleagues, 2019)."], "quench_ps": 13.8, "partly_crystallised": false, "strongest_bragg_peak_of_the_cations": 0.324, "barriers_ev": {"electrons": 0.696, "holes": 1.812}, "r2scan_gap_at_one_k_point_ev": 2.33, "largest_force_left_ev_angstrom": 0.04, "structure_from_learned_potential": {"lattice_angstrom": [[9.567, 5.524, 0.0], [-9.567, 5.524, 0.0], [0.0, 0.0, 45.047]], "sites_fractional": [["Ga", 0.9955, 0.4998, 0.6227], ["Ga", 0.1646, 0.8341, 0.6218], ["Ga", 0.9944, 0.0034, 0.6211], ["Ga", 0.1652, 0.3374, 0.6216], ["Ga", 0.3312, 0.6673, 0.6231], ["Ga", 0.3244, 0.165, 0.6227], ["Ga", 0.4981, 0.4991, 0.6232], ["Ga", 0.6622, 0.8296, 0.6223], ["Ga", 0.5009, 0.0009, 0.6217], ["Ga", 0.6605, 0.3309, 0.6223], ["Ga", 0.8299, 0.6658, 0.6223], ["Ga", 0.8289, 0.1691, 0.6238], ["N", 0.1632, 0.6665, 0.6084], ["N", 0.332, 0.0017, 0.6087], ["N", 0.1609, 0.1679, 0.6077], ["N", 0.3341, 0.5027, 0.6085], ["N", 0.4976, 0.832, 0.6083], ["N", 0.4939, 0.3307, 0.6087], ["N", 0.6642, 0.6646, 0.6082], ["N", 0.827, 0.0006, 0.6086], ["N", 0.6647, 0.1682, 0.6079], ["N", 0.8283, 0.4986, 0.6086], ["N", 0.997, 0.8356, 0.6089], ["N", 0.9956, 0.3333, 0.6085], ["Ga", 0.1664, 0.6663, 0.5652], ["Ga", 0.3335, 0.0006, 0.5652], ["Ga", 0.1663, 0.167, 0.5648], ["Ga", 0.3339, 0.5007, 0.5653], ["Ga", 0.4996, 0.8328, 0.5651], ["Ga", 0.4993, 0.3331, 0.5654], ["Ga", 0.6662, 0.6662, 0.5651], ["Ga", 0.8322, 0.0003, 0.5652], ["Ga", 0.6669, 0.167, 0.565], ["Ga", 0.8328, 0.4996, 0.5653], ["Ga", 0.9996, 0.8335, 0.5651], ["Ga", 0.9991, 0.333, 0.5653], ["N", 0.0, 0.5, 0.551], ["N", 0.1667, 0.8333, 0.551], ["N", 0.0, 0.0, 0.551], ["N", 0.1667, 0.3333, 0.551], ["N", 0.3333, 0.6667, 0.551], ["N", 0.3333, 0.1667, 0.551], ["N", 0.5, 0.5, 0.551], ["N", 0.6667, 0.8333, 0.551], ["N", 0.5, 0.0, 0.551], ["N", 0.6667, 0.3333, 0.551], ["N", 0.8333, 0.6667, 0.551], ["N", 0.8333, 0.1667, 0.551], ["Ga", 0.0, 0.5, 0.5075], ["Ga", 0.1667, 0.8333, 0.5075], ["Ga", 0.0, 0.0, 0.5075], ["Ga", 0.1667, 0.3333, 0.5075], ["Ga", 0.3333, 0.6667, 0.5075], ["Ga", 0.3333, 0.1667, 0.5075], ["Ga", 0.5, 0.5, 0.5075], ["Ga", 0.6667, 0.8333, 0.5075], ["Ga", 0.5, 0.0, 0.5075], ["Ga", 0.6667, 0.3333, 0.5075], ["Ga", 0.8333, 0.6667, 0.5075], ["Ga", 0.8333, 0.1667, 0.5075], ["N", 0.1667, 0.6667, 0.4933], ["N", 0.3333, 1.0, 0.4933], ["N", 0.1667, 0.1667, 0.4933], ["N", 0.3333, 0.5, 0.4933], ["N", 0.5, 0.8333, 0.4933], ["N", 0.5, 0.3333, 0.4933], ["N", 0.6667, 0.6667, 0.4933], ["N", 0.8333, 1.0, 0.4933], ["N", 0.6667, 0.1667, 0.4933], ["N", 0.8333, 0.5, 0.4933], ["N", 0.0, 0.8333, 0.4933], ["N", 1.0, 0.3333, 0.4933], ["Ga", 0.1667, 0.6667, 0.4499], ["Ga", 0.3333, 1.0, 0.4499], ["Ga", 0.1667, 0.1667, 0.4499], ["Ga", 0.3333, 0.5, 0.4499], ["Ga", 0.5, 0.8333, 0.4499], ["Ga", 0.5, 0.3333, 0.4499], ["Ga", 0.6667, 0.6667, 0.4499], ["Ga", 0.8333, 1.0, 0.4499], ["Ga", 0.6667, 0.1667, 0.4499], ["Ga", 0.8333, 0.5, 0.4499], ["Ga", 0.0, 0.8333, 0.4499], ["Ga", 1.0, 0.3333, 0.4499], ["N", 0.0, 0.5, 0.4357], ["N", 0.1667, 0.8333, 0.4357], ["N", 0.0, 0.0, 0.4357], ["N", 0.1667, 0.3333, 0.4357], ["N", 0.3333, 0.6667, 0.4357], ["N", 0.3333, 0.1667, 0.4357], ["N", 0.5, 0.5, 0.4357], ["N", 0.6667, 0.8333, 0.4357], ["N", 0.5, 0.0, 0.4357], ["N", 0.6667, 0.3333, 0.4357], ["N", 0.8333, 0.6667, 0.4357], ["N", 0.8333, 0.1667, 0.4357], ["Ga", 0.0, 0.5, 0.3922], ["Ga", 0.1667, 0.8333, 0.3922], ["Ga", 0.0, 0.0, 0.3922], ["Ga", 0.1667, 0.3333, 0.3922], ["Ga", 0.3333, 0.6667, 0.3922], ["Ga", 0.3333, 0.1667, 0.3922], ["Ga", 0.5, 0.5, 0.3922], ["Ga", 0.6667, 0.8333, 0.3922], ["Ga", 0.5, 0.0, 0.3922], ["Ga", 0.6667, 0.3333, 0.3922], ["Ga", 0.8333, 0.6667, 0.3922], ["Ga", 0.8333, 0.1667, 0.3922], ["N", 0.1667, 0.6667, 0.378], ["N", 0.3333, 1.0, 0.378], ["N", 0.1667, 0.1667, 0.378], ["N", 0.3333, 0.5, 0.378], ["N", 0.5, 0.8333, 0.378], ["N", 0.5, 0.3333, 0.378], ["N", 0.6667, 0.6667, 0.378], ["N", 0.8333, 1.0, 0.378], ["N", 0.6667, 0.1667, 0.378], ["N", 0.8333, 0.5, 0.378], ["N", 0.0, 0.8333, 0.378], ["N", 1.0, 0.3333, 0.378], ["H", 0.3333, 1.0, 0.3554], ["H", 0.1667, 0.1667, 0.3554], ["H", 0.3333, 0.5, 0.3554], ["H", 0.5, 0.8333, 0.3554], ["H", 0.6667, 0.6667, 0.3554], ["H", 0.6667, 0.1667, 0.3554], ["H", 0.8333, 0.5, 0.3554], ["H", 0.0, 0.8333, 0.3554], ["H", 1.0, 0.3333, 0.3554], ["Ga", 0.0094, 0.5083, 0.0008], ["Ga", 0.1731, 0.8384, 0.0008], ["Ga", 0.0027, 0.0002, 0.9987], ["Ga", 0.1729, 0.3363, 0.9981], ["Ga", 0.3383, 0.6743, 0.9991], ["Ga", 0.339, 0.1706, 0.9989], ["Ga", 0.506, 0.5028, 0.9996], ["Ga", 0.6714, 0.8355, 0.0019], ["Ga", 0.5073, 0.0059, 0.9998], ["Ga", 0.6808, 0.3401, 0.9999], ["Ga", 0.8406, 0.6683, 0.0034], ["Ga", 0.8428, 0.1716, 0.0025], ["N", 0.1744, 0.6732, 0.0151], ["N", 0.341, 0.0063, 0.0138], ["N", 0.1717, 0.1696, 0.0133], ["N", 0.3381, 0.5046, 0.0129], ["N", 0.5049, 0.8387, 0.0142], ["N", 0.5078, 0.3362, 0.013], ["N", 0.6708, 0.6682, 0.0151], ["N", 0.8391, 0.0019, 0.015], ["N", 0.6727, 0.1696, 0.0147], ["N", 0.8411, 0.5023, 0.016], ["N", 0.0069, 0.8385, 0.015], ["N", 0.0103, 0.3401, 0.0142], ["Ga", 0.1678, 0.6674, 0.0579], ["Ga", 0.3345, 0.0011, 0.0574], ["Ga", 0.1672, 0.1672, 0.0569], ["Ga", 0.3335, 0.5005, 0.0568], ["Ga", 0.5001, 0.8339, 0.0576], ["Ga", 0.501, 0.3336, 0.057], ["Ga", 0.6666, 0.6665, 0.0581], ["Ga", 0.8346, 0.0, 0.058], ["Ga", 0.6669, 0.1668, 0.0578], ["Ga", 0.8342, 0.4996, 0.0585], ["Ga", 0.0015, 0.8349, 0.0579], ["Ga", 0.0023, 0.3349, 0.0576], ["N", 0.0, 0.5, 0.0719], ["N", 0.1667, 0.8333, 0.0719], ["N", 0.0, 0.0, 0.0719], ["N", 0.1667, 0.3333, 0.0719], ["N", 0.3333, 0.6667, 0.0719], ["N", 0.3333, 0.1667, 0.0719], ["N", 0.5, 0.5, 0.0719], ["N", 0.6667, 0.8333, 0.0719], ["N", 0.5, 0.0, 0.0719], ["N", 0.6667, 0.3333, 0.0719], ["N", 0.8333, 0.6667, 0.0719], ["N", 0.8333, 0.1667, 0.0719], ["Ga", 0.0, 0.5, 0.1153], ["Ga", 0.1667, 0.8333, 0.1153], ["Ga", 0.0, 0.0, 0.1153], ["Ga", 0.1667, 0.3333, 0.1153], ["Ga", 0.3333, 0.6667, 0.1153], ["Ga", 0.3333, 0.1667, 0.1153], ["Ga", 0.5, 0.5, 0.1153], ["Ga", 0.6667, 0.8333, 0.1153], ["Ga", 0.5, 0.0, 0.1153], ["Ga", 0.6667, 0.3333, 0.1153], ["Ga", 0.8333, 0.6667, 0.1153], ["Ga", 0.8333, 0.1667, 0.1153], ["N", 0.1667, 0.6667, 0.1295], ["N", 0.3333, 1.0, 0.1295], ["N", 0.1667, 0.1667, 0.1295], ["N", 0.3333, 0.5, 0.1295], ["N", 0.5, 0.8333, 0.1295], ["N", 0.5, 0.3333, 0.1295], ["N", 0.6667, 0.6667, 0.1295], ["N", 0.8333, 1.0, 0.1295], ["N", 0.6667, 0.1667, 0.1295], ["N", 0.8333, 0.5, 0.1295], ["N", 0.0, 0.8333, 0.1295], ["N", 1.0, 0.3333, 0.1295], ["Ga", 0.1667, 0.6667, 0.173], ["Ga", 0.3333, 1.0, 0.173], ["Ga", 0.1667, 0.1667, 0.173], ["Ga", 0.3333, 0.5, 0.173], ["Ga", 0.5, 0.8333, 0.173], ["Ga", 0.5, 0.3333, 0.173], ["Ga", 0.6667, 0.6667, 0.173], ["Ga", 0.8333, 1.0, 0.173], ["Ga", 0.6667, 0.1667, 0.173], ["Ga", 0.8333, 0.5, 0.173], ["Ga", 0.0, 0.8333, 0.173], ["Ga", 1.0, 0.3333, 0.173], ["N", 0.0, 0.5, 0.1872], ["N", 0.1667, 0.8333, 0.1872], ["N", 0.0, 0.0, 0.1872], ["N", 0.1667, 0.3333, 0.1872], ["N", 0.3333, 0.6667, 0.1872], ["N", 0.3333, 0.1667, 0.1872], ["N", 0.5, 0.5, 0.1872], ["N", 0.6667, 0.8333, 0.1872], ["N", 0.5, 0.0, 0.1872], ["N", 0.6667, 0.3333, 0.1872], ["N", 0.8333, 0.6667, 0.1872], ["N", 0.8333, 0.1667, 0.1872], ["Ga", 0.0, 0.5, 0.2306], ["Ga", 0.1667, 0.8333, 0.2306], ["Ga", 0.0, 0.0, 0.2306], ["Ga", 0.1667, 0.3333, 0.2306], ["Ga", 0.3333, 0.6667, 0.2306], ["Ga", 0.3333, 0.1667, 0.2306], ["Ga", 0.5, 0.5, 0.2306], ["Ga", 0.6667, 0.8333, 0.2306], ["Ga", 0.5, 0.0, 0.2306], ["Ga", 0.6667, 0.3333, 0.2306], ["Ga", 0.8333, 0.6667, 0.2306], ["Ga", 0.8333, 0.1667, 0.2306], ["N", 0.1667, 0.6667, 0.2448], ["N", 0.3333, 1.0, 0.2448], ["N", 0.1667, 0.1667, 0.2448], ["N", 0.3333, 0.5, 0.2448], ["N", 0.5, 0.8333, 0.2448], ["N", 0.5, 0.3333, 0.2448], ["N", 0.6667, 0.6667, 0.2448], ["N", 0.8333, 1.0, 0.2448], ["N", 0.6667, 0.1667, 0.2448], ["N", 0.8333, 0.5, 0.2448], ["N", 0.0, 0.8333, 0.2448], ["N", 1.0, 0.3333, 0.2448], ["H", 0.3333, 1.0, 0.2675], ["H", 0.1667, 0.1667, 0.2675], ["H", 0.3333, 0.5, 0.2675], ["H", 0.5, 0.8333, 0.2675], ["H", 0.6667, 0.6667, 0.2675], ["H", 0.6667, 0.1667, 0.2675], ["H", 0.8333, 0.5, 0.2675], ["H", 0.0, 0.8333, 0.2675], ["H", 1.0, 0.3333, 0.2675], ["O", 0.3203, 0.6724, 0.6639], ["O", 0.961, 0.1437, 0.8448], ["O", 0.6483, 0.3227, 0.6639], ["O", 0.576, 0.9123, 0.7865], ["O", 0.338, 0.1739, 0.9566], ["Tm", 0.1529, 0.5061, 0.689], ["O", 0.6209, 0.3806, 0.8963], ["Tm", 0.9763, 0.0077, 0.8117], ["O", 0.6764, 0.8383, 0.9608], ["O", 0.1648, 0.8208, 0.898], ["O", 0.398, 0.0345, 0.8213], ["O", 0.1683, 0.3539, 0.6622], ["O", 0.9409, 0.1472, 0.7806], ["Tm", 0.3607, 0.5328, 0.9335], ["O", 0.9098, 0.9359, 0.7204], ["O", 0.1411, 0.9896, 0.7872], ["Tm", 0.5523, 0.1858, 0.8632], ["Tm", 0.3337, 0.8538, 0.6867], ["Tm", 0.701, 0.6859, 0.9386], ["O", 0.437, 0.0276, 0.7178], ["O", 0.2851, 0.831, 0.7702], ["O", 0.1455, 0.4583, 0.7784], ["O", 0.5182, 0.0181, 0.9569], ["Tm", 0.9183, 0.9092, 0.8822], ["O", 0.7379, 0.5825, 0.7811], ["Tm", 0.7938, 0.9884, 0.6886], ["O", 0.0108, 0.005, 0.9579], ["Tm", 0.8954, 0.3505, 0.9343], ["Tm", 0.8222, 0.5241, 0.8757], ["O", 0.3585, 0.7236, 0.8976], ["Tm", 0.1353, 0.2773, 0.8756], ["O", 0.5105, 0.494, 0.6642], ["O", 0.8099, 0.159, 0.6646], ["O", 0.7022, 0.542, 0.8399], ["O", 0.8589, 0.3535, 0.7874], ["O", 0.8573, 0.1781, 0.9619], ["Tm", 0.7598, 0.9852, 0.7582], ["Tm", 0.8247, 0.4965, 0.6905], ["O", 0.4411, 0.5881, 0.7773], ["O", 0.7645, 0.6265, 0.7199], ["O", 0.1044, 0.8345, 0.7263], ["Tm", 0.6367, 0.1539, 0.6941], ["O", 0.1242, 0.338, 0.7219], ["Ga", 0.2233, 0.0021, 0.8847], ["Tm", 0.5476, 0.7904, 0.8745], ["O", 0.509, 0.9966, 0.6624], ["O", 0.5924, 0.994, 0.8524], ["O", 0.8475, 0.6644, 0.9632], ["O", 0.0129, 0.6804, 0.7791], ["Tm", 0.9511, 0.3309, 0.7475], ["O", 0.6864, 0.1721, 0.9084], ["O", 0.9827, 0.0099, 0.6636], ["Tm", 0.4318, 0.7572, 0.7548], ["Tm", 0.5107, 0.4696, 0.8724], ["Tm", 0.2914, 0.0347, 0.7476], ["O", 0.9873, 0.5185, 0.7244], ["O", 0.322, 0.4026, 0.8959], ["Tm", 0.3417, 0.8571, 0.932], ["O", 0.1307, 0.9854, 0.848], ["O", 0.2959, 0.1727, 0.6631], ["O", 0.6469, 0.3324, 0.7187], ["Ga", 0.1667, 0.1555, 0.9434], ["O", 0.3458, 0.6925, 0.9582], ["O", 0.8589, 0.7151, 0.9023], ["O", 0.1662, 0.8464, 0.663], ["O", 0.4027, 0.0671, 0.8981], ["O", 0.7522, 0.9456, 0.8966], ["O", 0.2208, 0.3063, 0.8101], ["O", 0.184, 0.8407, 0.96], ["O", 0.3176, 0.7501, 0.8297], ["Tm", 0.9994, 0.8456, 0.6858], ["O", 0.1398, 0.453, 0.8491], ["Tm", 0.599, 0.4324, 0.7517], ["Tm", 0.3066, 0.5452, 0.8157], ["O", 0.6078, 0.8279, 0.7248], ["Tm", 0.2794, 0.3658, 0.7564], ["Tm", 0.5353, 0.2252, 0.9333], ["O", 0.8188, 0.8563, 0.7824], ["Tm", 0.1717, 0.8282, 0.8116], ["O", 0.4638, 0.4671, 0.7241], ["Ga", 0.4805, 0.9264, 0.8186], ["Tm", 0.314, 0.1761, 0.8138], ["Tm", 0.6047, 0.6554, 0.6967], ["Tm", 0.0097, 0.6934, 0.9355], ["O", 0.4251, 0.2707, 0.8514], ["O", 0.8411, 0.6681, 0.6638], ["O", 0.269, 0.1877, 0.7226], ["Tm", 0.0019, 0.3133, 0.8125], ["O", 0.2675, 0.6846, 0.7215], ["O", 0.7864, 0.138, 0.7247], ["O", 0.9747, 0.2597, 0.9014], ["O", 0.7822, 0.3221, 0.8507], ["O", 0.9864, 0.497, 0.6637], ["Tm", 0.6717, 0.686, 0.8126], ["Ga", 0.1261, 0.6891, 0.7458], ["Tm", 0.7052, 0.0176, 0.9386], ["O", 0.5169, 0.5188, 0.9585], ["O", 0.9847, 0.5321, 0.9022], ["Tm", 0.8532, 0.5176, 0.8086], ["O", 0.5597, 0.6436, 0.9031], ["O", 0.6677, 0.8135, 0.6632], ["Tm", 0.1622, 0.6411, 0.8719], ["O", 0.4168, 0.2637, 0.7728], ["O", 0.4957, 0.6267, 0.8421], ["O", 0.7102, 0.3405, 0.9595], ["O", 0.8177, 0.8479, 0.8413], ["O", 0.0205, 0.5271, 0.9604], ["Tm", 0.1341, 0.1898, 0.6897], ["Tm", 0.8016, 0.1495, 0.8721], ["Tm", 0.9015, 0.7675, 0.7532], ["O", 0.0114, 0.6475, 0.8411], ["O", 0.1939, 0.3321, 0.9561], ["O", 0.1304, 0.0922, 0.9019], ["Tm", 0.4616, 0.3137, 0.6894]]}, "structure_after_r2scan": {"lattice_angstrom": [[9.567, 5.524, 0.0], [-9.567, 5.524, 0.0], [0.0, 0.0, 45.047]], "sites_fractional": [["Ga", 0.9947, 0.498, 0.6223], ["Ga", 0.1634, 0.832, 0.6218], ["Ga", 0.9931, 0.0002, 0.6211], ["Ga", 0.164, 0.3348, 0.6212], ["Ga", 0.3294, 0.6648, 0.623], ["Ga", 0.3237, 0.1627, 0.6222], ["Ga", 0.4966, 0.4969, 0.6231], ["Ga", 0.6602, 0.8268, 0.6222], ["Ga", 0.499, 0.998, 0.6219], ["Ga", 0.6591, 0.3277, 0.6223], ["Ga", 0.8273, 0.6624, 0.6223], ["Ga", 0.8278, 0.1668, 0.6238], ["N", 0.1621, 0.6648, 0.6082], ["N", 0.3308, 0.9992, 0.6086], ["N", 0.1594, 0.1651, 0.6077], ["N", 0.3329, 0.5005, 0.6084], ["N", 0.4961, 0.8298, 0.6083], ["N", 0.4933, 0.329, 0.6086], ["N", 0.6627, 0.6623, 0.6081], ["N", 0.8259, 0.9981, 0.6087], ["N", 0.6632, 0.1653, 0.608], ["N", 0.8267, 0.4961, 0.6086], ["N", 0.995, 0.8323, 0.6089], ["N", 0.9945, 0.3313, 0.6084], ["Ga", 0.1663, 0.6663, 0.5652], ["Ga", 0.3335, 0.0002, 0.5652], ["Ga", 0.166, 0.1667, 0.5647], ["Ga", 0.334, 0.5007, 0.5653], ["Ga", 0.4994, 0.8327, 0.5652], ["Ga", 0.4993, 0.333, 0.5654], ["Ga", 0.6661, 0.666, 0.5651], ["Ga", 0.832, 0.0002, 0.5653], ["Ga", 0.6666, 0.1667, 0.5651], ["Ga", 0.8325, 0.4994, 0.5653], ["Ga", 0.9993, 0.8331, 0.5652], ["Ga", 0.9988, 0.3328, 0.5653], ["N", 0.0, 0.5, 0.551], ["N", 0.1667, 0.8333, 0.551], ["N", 0.0, 0.0, 0.551], ["N", 0.1667, 0.3333, 0.551], ["N", 0.3333, 0.6667, 0.551], ["N", 0.3333, 0.1667, 0.551], ["N", 0.5, 0.5, 0.551], ["N", 0.6667, 0.8333, 0.551], ["N", 0.5, 0.0, 0.551], ["N", 0.6667, 0.3333, 0.551], ["N", 0.8333, 0.6667, 0.551], ["N", 0.8333, 0.1667, 0.551], ["Ga", 0.0, 0.5, 0.5075], ["Ga", 0.1667, 0.8333, 0.5075], ["Ga", 0.0, 0.0, 0.5075], ["Ga", 0.1667, 0.3333, 0.5075], ["Ga", 0.3333, 0.6667, 0.5075], ["Ga", 0.3333, 0.1667, 0.5075], ["Ga", 0.5, 0.5, 0.5075], ["Ga", 0.6667, 0.8333, 0.5075], ["Ga", 0.5, 0.0, 0.5075], ["Ga", 0.6667, 0.3333, 0.5075], ["Ga", 0.8333, 0.6667, 0.5075], ["Ga", 0.8333, 0.1667, 0.5075], ["N", 0.1667, 0.6667, 0.4933], ["N", 0.3333, 1.0, 0.4933], ["N", 0.1667, 0.1667, 0.4933], ["N", 0.3333, 0.5, 0.4933], ["N", 0.5, 0.8333, 0.4933], ["N", 0.5, 0.3333, 0.4933], ["N", 0.6667, 0.6667, 0.4933], ["N", 0.8333, 1.0, 0.4933], ["N", 0.6667, 0.1667, 0.4933], ["N", 0.8333, 0.5, 0.4933], ["N", 0.0, 0.8333, 0.4933], ["N", 1.0, 0.3333, 0.4933], ["Ga", 0.1667, 0.6667, 0.4499], ["Ga", 0.3333, 1.0, 0.4499], ["Ga", 0.1667, 0.1667, 0.4499], ["Ga", 0.3333, 0.5, 0.4499], ["Ga", 0.5, 0.8333, 0.4499], ["Ga", 0.5, 0.3333, 0.4499], ["Ga", 0.6667, 0.6667, 0.4499], ["Ga", 0.8333, 1.0, 0.4499], ["Ga", 0.6667, 0.1667, 0.4499], ["Ga", 0.8333, 0.5, 0.4499], ["Ga", 0.0, 0.8333, 0.4499], ["Ga", 1.0, 0.3333, 0.4499], ["N", 0.0, 0.5, 0.4357], ["N", 0.1667, 0.8333, 0.4357], ["N", 0.0, 0.0, 0.4357], ["N", 0.1667, 0.3333, 0.4357], ["N", 0.3333, 0.6667, 0.4357], ["N", 0.3333, 0.1667, 0.4357], ["N", 0.5, 0.5, 0.4357], ["N", 0.6667, 0.8333, 0.4357], ["N", 0.5, 0.0, 0.4357], ["N", 0.6667, 0.3333, 0.4357], ["N", 0.8333, 0.6667, 0.4357], ["N", 0.8333, 0.1667, 0.4357], ["Ga", 0.0, 0.5, 0.3922], ["Ga", 0.1667, 0.8333, 0.3922], ["Ga", 0.0, 0.0, 0.3922], ["Ga", 0.1667, 0.3333, 0.3922], ["Ga", 0.3333, 0.6667, 0.3922], ["Ga", 0.3333, 0.1667, 0.3922], ["Ga", 0.5, 0.5, 0.3922], ["Ga", 0.6667, 0.8333, 0.3922], ["Ga", 0.5, 0.0, 0.3922], ["Ga", 0.6667, 0.3333, 0.3922], ["Ga", 0.8333, 0.6667, 0.3922], ["Ga", 0.8333, 0.1667, 0.3922], ["N", 0.1667, 0.6667, 0.378], ["N", 0.3333, 1.0, 0.378], ["N", 0.1667, 0.1667, 0.378], ["N", 0.3333, 0.5, 0.378], ["N", 0.5, 0.8333, 0.378], ["N", 0.5, 0.3333, 0.378], ["N", 0.6667, 0.6667, 0.378], ["N", 0.8333, 1.0, 0.378], ["N", 0.6667, 0.1667, 0.378], ["N", 0.8333, 0.5, 0.378], ["N", 0.0, 0.8333, 0.378], ["N", 1.0, 0.3333, 0.378], ["H", 0.3333, 1.0, 0.3554], ["H", 0.1667, 0.1667, 0.3554], ["H", 0.3333, 0.5, 0.3554], ["H", 0.5, 0.8333, 0.3554], ["H", 0.6667, 0.6667, 0.3554], ["H", 0.6667, 0.1667, 0.3554], ["H", 0.8333, 0.5, 0.3554], ["H", 0.0, 0.8333, 0.3554], ["H", 1.0, 0.3333, 0.3554], ["Ga", 0.008, 0.5066, 0.0009], ["Ga", 0.1713, 0.8367, 0.0007], ["Ga", 0.0014, 0.9992, 0.9991], ["Ga", 0.1712, 0.3343, 0.9982], ["Ga", 0.337, 0.6726, 0.9994], ["Ga", 0.337, 0.1692, 0.9988], ["Ga", 0.5042, 0.5013, 0.9997], ["Ga", 0.6698, 0.8338, 0.0025], ["Ga", 0.5056, 0.0042, 0.9999], ["Ga", 0.6802, 0.339, 0.9996], ["Ga", 0.8392, 0.6675, 0.0036], ["Ga", 0.8413, 0.1698, 0.0029], ["N", 0.1731, 0.6719, 0.0152], ["N", 0.3394, 0.0048, 0.0136], ["N", 0.1708, 0.1686, 0.0135], ["N", 0.3365, 0.5028, 0.013], ["N", 0.5035, 0.8376, 0.0145], ["N", 0.5068, 0.3346, 0.0128], ["N", 0.6693, 0.6665, 0.0152], ["N", 0.8378, 0.0005, 0.0153], ["N", 0.6713, 0.1684, 0.0146], ["N", 0.8401, 0.5013, 0.0159], ["N", 0.0059, 0.8374, 0.0151], ["N", 0.0089, 0.3386, 0.0143], ["Ga", 0.1676, 0.6674, 0.0578], ["Ga", 0.3342, 0.001, 0.0573], ["Ga", 0.1671, 0.1671, 0.0569], ["Ga", 0.3332, 0.5002, 0.0568], ["Ga", 0.4998, 0.8339, 0.0577], ["Ga", 0.5009, 0.3333, 0.0568], ["Ga", 0.6664, 0.6662, 0.0581], ["Ga", 0.8345, 0.9999, 0.0581], ["Ga", 0.6667, 0.1667, 0.0577], ["Ga", 0.834, 0.4994, 0.0584], ["Ga", 0.0013, 0.8347, 0.0579], ["Ga", 0.0022, 0.3348, 0.0576], ["N", 0.0, 0.5, 0.0719], ["N", 0.1667, 0.8333, 0.0719], ["N", 0.0, 0.0, 0.0719], ["N", 0.1667, 0.3333, 0.0719], ["N", 0.3333, 0.6667, 0.0719], ["N", 0.3333, 0.1667, 0.0719], ["N", 0.5, 0.5, 0.0719], ["N", 0.6667, 0.8333, 0.0719], ["N", 0.5, 0.0, 0.0719], ["N", 0.6667, 0.3333, 0.0719], ["N", 0.8333, 0.6667, 0.0719], ["N", 0.8333, 0.1667, 0.0719], ["Ga", 0.0, 0.5, 0.1153], ["Ga", 0.1667, 0.8333, 0.1153], ["Ga", 0.0, 0.0, 0.1153], ["Ga", 0.1667, 0.3333, 0.1153], ["Ga", 0.3333, 0.6667, 0.1153], ["Ga", 0.3333, 0.1667, 0.1153], ["Ga", 0.5, 0.5, 0.1153], ["Ga", 0.6667, 0.8333, 0.1153], ["Ga", 0.5, 0.0, 0.1153], ["Ga", 0.6667, 0.3333, 0.1153], ["Ga", 0.8333, 0.6667, 0.1153], ["Ga", 0.8333, 0.1667, 0.1153], ["N", 0.1667, 0.6667, 0.1295], ["N", 0.3333, 1.0, 0.1295], ["N", 0.1667, 0.1667, 0.1295], ["N", 0.3333, 0.5, 0.1295], ["N", 0.5, 0.8333, 0.1295], ["N", 0.5, 0.3333, 0.1295], ["N", 0.6667, 0.6667, 0.1295], ["N", 0.8333, 1.0, 0.1295], ["N", 0.6667, 0.1667, 0.1295], ["N", 0.8333, 0.5, 0.1295], ["N", 0.0, 0.8333, 0.1295], ["N", 1.0, 0.3333, 0.1295], ["Ga", 0.1667, 0.6667, 0.173], ["Ga", 0.3333, 1.0, 0.173], ["Ga", 0.1667, 0.1667, 0.173], ["Ga", 0.3333, 0.5, 0.173], ["Ga", 0.5, 0.8333, 0.173], ["Ga", 0.5, 0.3333, 0.173], ["Ga", 0.6667, 0.6667, 0.173], ["Ga", 0.8333, 1.0, 0.173], ["Ga", 0.6667, 0.1667, 0.173], ["Ga", 0.8333, 0.5, 0.173], ["Ga", 0.0, 0.8333, 0.173], ["Ga", 1.0, 0.3333, 0.173], ["N", 0.0, 0.5, 0.1872], ["N", 0.1667, 0.8333, 0.1872], ["N", 0.0, 0.0, 0.1872], ["N", 0.1667, 0.3333, 0.1872], ["N", 0.3333, 0.6667, 0.1872], ["N", 0.3333, 0.1667, 0.1872], ["N", 0.5, 0.5, 0.1872], ["N", 0.6667, 0.8333, 0.1872], ["N", 0.5, 0.0, 0.1872], ["N", 0.6667, 0.3333, 0.1872], ["N", 0.8333, 0.6667, 0.1872], ["N", 0.8333, 0.1667, 0.1872], ["Ga", 0.0, 0.5, 0.2306], ["Ga", 0.1667, 0.8333, 0.2306], ["Ga", 0.0, 0.0, 0.2306], ["Ga", 0.1667, 0.3333, 0.2306], ["Ga", 0.3333, 0.6667, 0.2306], ["Ga", 0.3333, 0.1667, 0.2306], ["Ga", 0.5, 0.5, 0.2306], ["Ga", 0.6667, 0.8333, 0.2306], ["Ga", 0.5, 0.0, 0.2306], ["Ga", 0.6667, 0.3333, 0.2306], ["Ga", 0.8333, 0.6667, 0.2306], ["Ga", 0.8333, 0.1667, 0.2306], ["N", 0.1667, 0.6667, 0.2448], ["N", 0.3333, 1.0, 0.2448], ["N", 0.1667, 0.1667, 0.2448], ["N", 0.3333, 0.5, 0.2448], ["N", 0.5, 0.8333, 0.2448], ["N", 0.5, 0.3333, 0.2448], ["N", 0.6667, 0.6667, 0.2448], ["N", 0.8333, 1.0, 0.2448], ["N", 0.6667, 0.1667, 0.2448], ["N", 0.8333, 0.5, 0.2448], ["N", 0.0, 0.8333, 0.2448], ["N", 1.0, 0.3333, 0.2448], ["H", 0.3333, 1.0, 0.2675], ["H", 0.1667, 0.1667, 0.2675], ["H", 0.3333, 0.5, 0.2675], ["H", 0.5, 0.8333, 0.2675], ["H", 0.6667, 0.6667, 0.2675], ["H", 0.6667, 0.1667, 0.2675], ["H", 0.8333, 0.5, 0.2675], ["H", 0.0, 0.8333, 0.2675], ["H", 1.0, 0.3333, 0.2675], ["O", 0.3142, 0.6663, 0.6636], ["O", 0.9477, 0.1265, 0.8446], ["O", 0.6463, 0.3159, 0.6638], ["O", 0.571, 0.8939, 0.7873], ["O", 0.3348, 0.1706, 0.9565], ["Tm", 0.1483, 0.4972, 0.6886], ["O", 0.614, 0.3679, 0.8954], ["Tm", 0.9679, 0.9946, 0.8117], ["O", 0.6717, 0.8331, 0.9615], ["O", 0.1586, 0.8114, 0.898], ["O", 0.3926, 0.0229, 0.8202], ["O", 0.1651, 0.3462, 0.6617], ["O", 0.9348, 0.1353, 0.7804], ["Tm", 0.3535, 0.5271, 0.9331], ["O", 0.9018, 0.9224, 0.7203], ["O", 0.1335, 0.9739, 0.7868], ["Tm", 0.5464, 0.1747, 0.863], ["Tm", 0.3273, 0.845, 0.6871], ["Tm", 0.6949, 0.6811, 0.9385], ["O", 0.4356, 0.0158, 0.7189], ["O", 0.2819, 0.8173, 0.7703], ["O", 0.14, 0.4391, 0.7783], ["O", 0.5147, 0.0135, 0.957], ["Tm", 0.9117, 0.8971, 0.8817], ["O", 0.7369, 0.5738, 0.781], ["Tm", 0.7924, 0.9827, 0.688], ["O", 0.0088, 0.0035, 0.9585], ["Tm", 0.8959, 0.3424, 0.934], ["Tm", 0.8148, 0.5142, 0.8757], ["O", 0.3502, 0.7102, 0.8982], ["Tm", 0.1316, 0.263, 0.8735], ["O", 0.508, 0.4893, 0.664], ["O", 0.8075, 0.1548, 0.6645], ["O", 0.6911, 0.5259, 0.8395], ["O", 0.8508, 0.3415, 0.786], ["O", 0.8541, 0.172, 0.9624], ["Tm", 0.7545, 0.9712, 0.7577], ["Tm", 0.8216, 0.4867, 0.6905], ["O", 0.4374, 0.5706, 0.7781], ["O", 0.7676, 0.6169, 0.72], ["O", 0.1048, 0.8247, 0.726], ["Tm", 0.6321, 0.1443, 0.6948], ["O", 0.1236, 0.328, 0.7212], ["Ga", 0.2192, 0.9938, 0.8847], ["Tm", 0.5391, 0.7768, 0.8744], ["O", 0.5023, 0.9905, 0.6625], ["O", 0.5839, 0.9825, 0.8526], ["O", 0.8436, 0.6626, 0.9634], ["O", 0.0099, 0.6651, 0.7789], ["Tm", 0.9495, 0.3189, 0.7473], ["O", 0.684, 0.1663, 0.9087], ["O", 0.9799, 0.0014, 0.6635], ["Tm", 0.4271, 0.7404, 0.755], ["Tm", 0.5005, 0.4553, 0.8724], ["Tm", 0.2895, 0.0252, 0.748], ["O", 0.9857, 0.507, 0.7237], ["O", 0.3117, 0.3919, 0.896], ["Tm", 0.3366, 0.851, 0.932], ["O", 0.1241, 0.975, 0.8479], ["O", 0.296, 0.1682, 0.6625], ["O", 0.6433, 0.3224, 0.7187], ["Ga", 0.1628, 0.1519, 0.9431], ["O", 0.3432, 0.6888, 0.9586], ["O", 0.8508, 0.7029, 0.9023], ["O", 0.1614, 0.841, 0.6629], ["O", 0.3985, 0.0553, 0.8983], ["O", 0.7439, 0.9318, 0.897], ["O", 0.2066, 0.2885, 0.8145], ["O", 0.1788, 0.8343, 0.96], ["O", 0.3116, 0.7376, 0.8303], ["Tm", 0.9918, 0.8339, 0.6861], ["O", 0.1279, 0.4417, 0.8489], ["Tm", 0.5961, 0.4218, 0.7522], ["Tm", 0.296, 0.5275, 0.816], ["O", 0.6013, 0.8141, 0.7248], ["Tm", 0.2784, 0.3554, 0.7552], ["Tm", 0.5327, 0.2176, 0.9334], ["O", 0.8125, 0.8433, 0.7823], ["Tm", 0.1655, 0.8132, 0.8115], ["O", 0.4639, 0.4598, 0.7238], ["Ga", 0.4742, 0.9135, 0.8185], ["Tm", 0.3034, 0.161, 0.8144], ["Tm", 0.6105, 0.6501, 0.6964], ["Tm", 0.0033, 0.6848, 0.9355], ["O", 0.4084, 0.2498, 0.8533], ["O", 0.8307, 0.6589, 0.6639], ["O", 0.2686, 0.1781, 0.7221], ["Tm", 0.9867, 0.2981, 0.8131], ["O", 0.2646, 0.6721, 0.7214], ["O", 0.7833, 0.1264, 0.7243], ["O", 0.9716, 0.2464, 0.9009], ["O", 0.7786, 0.311, 0.8494], ["O", 0.985, 0.4947, 0.6631], ["Tm", 0.6611, 0.672, 0.812], ["Ga", 0.1242, 0.6773, 0.7457], ["Tm", 0.7023, 0.0111, 0.9389], ["O", 0.5114, 0.5154, 0.9587], ["O", 0.9786, 0.5222, 0.902], ["Tm", 0.8459, 0.5028, 0.8089], ["O", 0.551, 0.6302, 0.903], ["O", 0.6634, 0.8081, 0.6629], ["Tm", 0.1553, 0.6292, 0.872], ["O", 0.4071, 0.2536, 0.773], ["O", 0.486, 0.6112, 0.8423], ["O", 0.7093, 0.3368, 0.9592], ["O", 0.8066, 0.8333, 0.8412], ["O", 0.0165, 0.5207, 0.9604], ["Tm", 0.1342, 0.1816, 0.6889], ["Tm", 0.7948, 0.1375, 0.8725], ["Tm", 0.9019, 0.758, 0.7539], ["O", 0.0049, 0.6382, 0.8409], ["O", 0.1892, 0.328, 0.9562], ["O", 0.1257, 0.0819, 0.902], ["Tm", 0.4613, 0.3084, 0.6889]]}, "definitions": "The barrier for holes is the channel's valence edge less the insulator's, and that for electrons is the insulator's conduction edge less the channel's. By our own rule, the glass's valence edge passes over one filled level for every 20 anions, which in oxides usually puts it 0.2 to 0.7 eV under the highest, and with nitrogen can put it further. Its conduction edge passes over up to as many empty levels that are spread over fewer than ten atoms.", "run_times": ["r²SCAN and HSE06 on the channel's crystal in our DFT code (4 atoms): 11 s on 16 vCPUs (Intel Xeon).", "melt, quench and vibrations of the glass with PET-MAD, 6 runs (100 atoms): 1,895 to 3,968 s each on 4 vCPUs (AMD EPYC).", "r²SCAN relaxation of the glass in our DFT code, 6 runs (100 atoms): 242 to 997 s each on 16 vCPUs (AMD EPYC, Intel Xeon).", "levels of the glass in our DFT code, once with HSE06 and twice with dielectric-dependent PBE0, 6 runs (100 atoms): 244 to 625 s each on 16 vCPUs (AMD EPYC, Intel Xeon).", "melt and quench of the insulator on the channel with PET-MAD, 10 runs (282 atoms): 1,004 to 2,566 s each on 16 vCPUs (AMD EPYC, Intel Xeon).", "r²SCAN relaxation of the stack in our DFT code, 10 runs (372 atoms): 448 to 1,087 s each on 16 vCPUs (AMD EPYC, Intel Xeon)."]}